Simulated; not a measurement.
{"material": "amorphous Mg₀.₈P₀.₂O₁.₃ on InAs", "family": "amorphous insulators on silicon, germanium and other cubic channels", "design": {"channel": "InAs", "host": "Mg", "guest": "P", "share": 0.2, "nitrogen": 0}, "what": "one periodic stack of amorphous Mg₀.₈P₀.₂O₁.₃ and InAs(001), with two interfaces", "formula": "In48Mg64As40O116P16", "method": "A stack is periodic, with two abrupt interfaces on InAs(001), and has no native oxide, interlayer, hydrogen or fixed charge. Both of the channel's faces end in In. The insulator has just enough extra anions to take the electrons of the faces' cut bonds. The insulator was melted and quenched between the faces by the learned potential PET-MAD, with every mass set to 25 u, under restraints that keep the channel whole, its back bonds free of anions, the anions apart and the film unpolarised. Then r²SCAN relaxed it for up to about eight steps at one k-point, with the channel's inner planes held, and lined up the two sides by the potentials at their atoms. The insulator's edges are medians over 6 cells of the glass alone, which PET-MAD quenched and r²SCAN relaxed. They are from PBE0 with 1/ε∞ of exact exchange, in one snapshot of PET-MAD's zero-point and 300 K vibrations. The channel's edges are HSE06's at r²SCAN's lattice, with the valence edge raised as spin–orbit coupling raises r²SCAN's. The code is our DFT code, but for the channel's lattice and spin–orbit shift and the glass's ε∞, which are VASP's.", "check_against_measurements": {"summary": "This method failed its check, against internal photoemission from one group on 12 channels and photoemission from seven groups on silicon. Between channels, a change in the insulator's conduction edge over the channel's valence edge was 0.68 eV off (root mean square), where 0.5 was allowed and predicting no change gives 0.70. A change of insulator was 0.69 eV off for electrons, against 0.64, and 0.87 for holes, against 0.92. Without silica, both were about twice as far off as predicting no change. Against internal photoemission, the conduction edges of insulators other than silica lay 0.5 eV too low on silicon, on average, and 0.5 eV too high on germanium. Barriers for holes were 0.7 eV too high on average, and Al₂O₃'s and HfO₂'s on silicon 0.9 to 2.3 eV too high. Nine of the alloy channels weren't compared, SiGe among them. The channel's gap, which the barrier for electrons subtracts, is unchecked, as are the density, the permittivity and the bonds.", "properties": {}}, "caveats": ["The potential feels no long-range field, and it sets where the ions near the interface end up, and so the interface's dipole. Melting eight pairs again in r²SCAN moved their mean barriers by up to 0.7 eV, and the standard errors leave that out.", "A stack has a gap if r²SCAN gives it over 0.3 eV at its one k-point. The others are averaged in, and the mean is unsound if they are the majority.", "By our own rule, a cell is partly crystallised if its cations' strongest Bragg peak is over half a perfect crystal's. Glassy ones have 0.15 to 0.4 of it, and some lie between.", "The hybrid's gaps of these glasses can miss those of real films by about 2 eV either way. Silica's is 9.9 eV against a measured 8.9 (Afanas'ev and Stesmans, 2000)."], "this_stack": {"electron_barrier_ev": 3.32, "hole_barrier_ev": 3.319, "r2scan_gap_at_one_k_point_ev": 1.214}, "mean_of_all_stacks": {"electron_barrier_ev": 3.631, "hole_barrier_ev": 3.005, "percent_with_a_gap": 100.0}, "partly_crystallised": false, "strongest_bragg_peak_of_the_cations": 0.138, "mean_atom_of_the_channel_faces": {"bonds_to_insulator_anions": 2.25, "bonds_to_insulator_cations": 0.5, "bonds_along_the_face": 0.125, "share_with_under_four_bonds": 0.062}, "largest_force_left_ev_angstrom": 1.394, "quench_ps": 14.1, "structure_from_learned_potential": {"lattice_angstrom": [[12.219, 0.0, 0.0], [0.0, 12.219, 0.0], [0.0, 0.0, 34.024]], "sites_fractional": [["In", 0.0213, 0.9883, 0.4706], ["In", 0.2406, 0.2361, 0.4453], ["In", 0.9812, 0.5279, 0.4458], ["In", 0.2924, 0.7855, 0.4512], ["In", 0.4852, 0.014, 0.4434], ["In", 0.7985, 0.2633, 0.4456], ["In", 0.5007, 0.4515, 0.4445], ["In", 0.7691, 0.793, 0.4458], ["As", 0.1242, 0.3906, 0.4094], ["As", 0.3657, 0.1304, 0.3963], ["As", 0.1268, 0.8734, 0.4095], ["As", 0.3857, 0.619, 0.4106], ["As", 0.6402, 0.3549, 0.3992], ["As", 0.904, 0.111, 0.4099], ["As", 0.6225, 0.8917, 0.4042], ["As", 0.8694, 0.6501, 0.3988], ["In", 0.0046, 0.2531, 0.3613], ["In", 0.241, 0.9919, 0.3583], ["In", 0.0102, 0.7593, 0.3579], ["In", 0.2532, 0.5052, 0.3611], ["In", 0.5014, 0.2509, 0.3557], ["In", 0.7602, 0.0118, 0.3603], ["In", 0.5026, 0.7489, 0.3603], ["In", 0.7511, 0.5031, 0.359], ["As", 0.125, 0.125, 0.3142], ["As", 0.375, 0.375, 0.3142], ["As", 0.125, 0.625, 0.3142], ["As", 0.375, 0.875, 0.3142], ["As", 0.625, 0.125, 0.3142], ["As", 0.875, 0.375, 0.3142], ["As", 0.625, 0.625, 0.3142], ["As", 0.875, 0.875, 0.3142], ["In", 0.0, 0.0, 0.2693], ["In", 0.25, 0.25, 0.2693], ["In", 0.0, 0.5, 0.2693], ["In", 0.25, 0.75, 0.2693], ["In", 0.5, 0.0, 0.2693], ["In", 0.75, 0.25, 0.2693], ["In", 0.5, 0.5, 0.2693], ["In", 0.75, 0.75, 0.2693], ["As", 0.125, 0.375, 0.2245], ["As", 0.375, 0.125, 0.2245], ["As", 0.125, 0.875, 0.2245], ["As", 0.375, 0.625, 0.2245], ["As", 0.625, 0.375, 0.2245], ["As", 0.875, 0.125, 0.2245], ["As", 0.625, 0.875, 0.2245], ["As", 0.875, 0.625, 0.2245], ["In", 0.0, 0.25, 0.1796], ["In", 0.25, 0.0, 0.1796], ["In", 0.0, 0.75, 0.1796], ["In", 0.25, 0.5, 0.1796], ["In", 0.5, 0.25, 0.1796], ["In", 0.75, 0.0, 0.1796], ["In", 0.5, 0.75, 0.1796], ["In", 0.75, 0.5, 0.1796], ["As", 0.125, 0.125, 0.1347], ["As", 0.375, 0.375, 0.1347], ["As", 0.125, 0.625, 0.1347], ["As", 0.375, 0.875, 0.1347], ["As", 0.625, 0.125, 0.1347], ["As", 0.875, 0.375, 0.1347], ["As", 0.625, 0.625, 0.1347], ["As", 0.875, 0.875, 0.1347], ["In", 0.9964, 0.0037, 0.0877], ["In", 0.2397, 0.2633, 0.0895], ["In", 1.0, 0.4988, 0.0918], ["In", 0.2516, 0.7554, 0.087], ["In", 0.4904, 0.0084, 0.091], ["In", 0.743, 0.2579, 0.0881], ["In", 0.5082, 0.4931, 0.0879], ["In", 0.746, 0.7535, 0.0905], ["As", 0.1083, 0.3765, 0.0413], ["As", 0.3706, 0.1404, 0.0461], ["As", 0.1235, 0.888, 0.0385], ["As", 0.3856, 0.6273, 0.045], ["As", 0.6108, 0.3601, 0.0376], ["As", 0.8753, 0.1376, 0.042], ["As", 0.617, 0.8838, 0.0479], ["As", 0.8773, 0.6257, 0.0481], ["In", 0.9808, 0.2585, 0.9869], ["In", 0.2274, 0.0509, 0.9973], ["In", 0.0236, 0.7224, 0.0019], ["In", 0.2346, 0.5194, 0.0053], ["In", 0.4711, 0.1658, 0.9775], ["In", 0.726, 0.0244, 0.0048], ["In", 0.508, 0.7583, 0.9989], ["In", 0.7791, 0.4664, 0.0095], ["O", 0.6376, 0.549, 0.5628], ["O", 0.4651, 0.4564, 0.6082], ["O", 0.6933, 0.2845, 0.5881], ["O", 0.519, 0.1371, 0.6522], ["Mg", 0.1816, 0.6872, 0.757], ["O", 0.7811, 0.2328, 0.6832], ["Mg", 0.5207, 0.2851, 0.7924], ["Mg", 0.089, 0.1649, 0.9066], ["Mg", 0.3406, 0.0907, 0.7348], ["P", 0.0625, 0.9119, 0.6553], ["O", 0.2484, 0.8107, 0.7834], ["O", 0.3509, 0.0505, 0.9552], ["O", 0.2966, 0.9053, 0.8761], ["Mg", 0.883, 0.0983, 0.6722], ["O", 0.9899, 0.0077, 0.6439], ["Mg", 0.3908, 0.2259, 0.8835], ["Mg", 0.7216, 0.1188, 0.8329], ["Mg", 0.6632, 0.9974, 0.9187], ["P", 0.3867, 0.5853, 0.8594], ["O", 0.9194, 0.6974, 0.9561], ["O", 0.754, 0.0763, 0.6242], ["O", 0.6591, 0.8982, 0.6687], ["O", 0.9732, 0.8106, 0.5506], ["O", 0.1414, 0.9044, 0.5073], ["P", 0.7112, 0.9375, 0.7078], ["O", 0.7928, 0.951, 0.9547], ["P", 0.347, 0.9887, 0.8471], ["Mg", 0.6668, 0.1927, 0.538], ["O", 0.6637, 0.4411, 0.8391], ["O", 0.4159, 0.1652, 0.7785], ["O", 0.8588, 0.4215, 0.4588], ["O", 0.4094, 0.8805, 0.6535], ["Mg", 0.9744, 0.7503, 0.8027], ["O", 0.5458, 0.1447, 0.4806], ["Mg", 0.8413, 0.3276, 0.9117], ["O", 0.8735, 0.2528, 0.8393], ["P", 0.2307, 0.6468, 0.6725], ["O", 0.5632, 0.4469, 0.904], ["Mg", 0.778, 0.3621, 0.8085], ["Mg", 0.8714, 0.7182, 0.52], ["O", 0.9002, 0.241, 0.7668], ["Mg", 0.0008, 0.6929, 0.9079], ["O", 0.0043, 0.3335, 0.548], ["Mg", 0.2006, 0.3917, 0.8567], ["Mg", 0.8144, 0.7422, 0.8616], ["O", 0.2805, 0.4451, 0.9546], ["O", 0.809, 0.6674, 0.5741], ["O", 0.1896, 0.4399, 0.6164], ["Mg", 0.416, 0.4455, 0.9254], ["Mg", 0.0583, 0.1945, 0.5253], ["O", 0.577, 0.7716, 0.8001], ["P", 0.654, 0.4897, 0.7439], ["O", 0.1782, 0.957, 0.6653], ["Mg", 0.2628, 0.7123, 0.9369], ["O", 0.3555, 0.1524, 0.6065], ["O", 0.428, 0.9585, 0.732], ["O", 0.8239, 0.478, 0.5491], ["O", 0.8416, 0.8259, 0.8145], ["O", 0.1621, 0.6525, 0.9767], ["O", 0.6633, 0.5506, 0.7041], ["Mg", 0.9791, 0.5009, 0.7515], ["Mg", 0.6003, 0.6374, 0.5121], ["O", 0.3964, 0.2997, 0.658], ["Mg", 0.0947, 0.7504, 0.5165], ["O", 0.1957, 0.2102, 0.5602], ["Mg", 0.2588, 0.0168, 0.5031], ["Mg", 0.5733, 0.8752, 0.8459], ["P", 0.9324, 0.1869, 0.8076], ["O", 0.7725, 0.0371, 0.8792], ["O", 0.1842, 0.1063, 0.7472], ["O", 0.0188, 0.0327, 0.8887], ["O", 0.5877, 0.726, 0.6135], ["P", 0.4549, 0.2161, 0.5006], ["O", 0.6382, 0.9922, 0.8123], ["Mg", 0.9174, 0.325, 0.6793], ["O", 0.7358, 0.0512, 0.5503], ["O", 0.0024, 0.6154, 0.5007], ["Mg", 0.5574, 0.7336, 0.9135], ["O", 0.5895, 0.978, 0.5944], ["P", 0.9545, 0.506, 0.8466], ["Mg", 0.6232, 0.612, 0.829], ["O", 0.4226, 0.6338, 0.8999], ["O", 0.3178, 0.6717, 0.8375], ["O", 0.4086, 0.3088, 0.4724], ["O", 0.4151, 0.2785, 0.9364], ["O", 0.8625, 0.3808, 0.9684], ["P", 0.2257, 0.4134, 0.7625], ["Mg", 0.0686, 0.8885, 0.886], ["O", 0.2508, 0.6974, 0.6318], ["P", 0.757, 0.5542, 0.5782], ["Mg", 0.0585, 0.2238, 0.7467], ["O", 0.3527, 0.619, 0.5674], ["Mg", 0.206, 0.5826, 0.5917], ["O", 0.3588, 0.8242, 0.5704], ["O", 0.2428, 0.5388, 0.7671], ["O", 0.8785, 0.8792, 0.4825], ["O", 0.8891, 0.4553, 0.8795], ["O", 0.5961, 0.4936, 0.4897], ["Mg", 0.2104, 0.7835, 0.8439], ["Mg", 0.8613, 0.9475, 0.537], ["O", 0.9152, 0.8284, 0.892], ["Mg", 0.4045, 0.9292, 0.9247], ["O", 0.7632, 0.5028, 0.6184], ["O", 0.6932, 0.2905, 0.8877], ["O", 0.2221, 0.2577, 0.8874], ["O", 0.0445, 0.5909, 0.5874], ["O", 0.2179, 0.0149, 0.5823], ["Mg", 0.9921, 0.4967, 0.5434], ["Mg", 0.0746, 0.9397, 0.5625], ["O", 0.0227, 0.8412, 0.6885], ["O", 0.4766, 0.5592, 0.8305], ["O", 0.076, 0.4817, 0.8483], ["O", 0.826, 0.9808, 0.7051], ["O", 0.2423, 0.3486, 0.8018], ["Mg", 0.4985, 0.8518, 0.6071], ["O", 0.6653, 0.7136, 0.8709], ["O", 0.2603, 0.7202, 0.5135], ["O", 0.3261, 0.4798, 0.8716], ["Mg", 0.1623, 0.9493, 0.7866], ["P", 0.7116, 0.9996, 0.5917], ["O", 0.9398, 0.2068, 0.9291], ["O", 0.9599, 0.3582, 0.6252], ["O", 0.4434, 0.692, 0.7387], ["Mg", 0.792, 0.7897, 0.951], ["O", 0.7484, 0.2763, 0.5023], ["O", 0.241, 0.734, 0.7044], ["O", 0.3279, 0.1169, 0.6787], ["P", 0.4012, 0.1808, 0.6507], ["Mg", 0.2532, 0.2902, 0.9457], ["O", 0.9276, 0.4888, 0.6946], ["O", 0.3583, 0.1426, 0.5094], ["P", 0.3615, 0.7239, 0.5423], ["O", 0.4098, 0.0757, 0.8693], ["Mg", 0.7483, 0.2307, 0.7404], ["P", 0.2296, 0.1359, 0.5941], ["O", 0.9435, 0.6356, 0.8507], ["O", 0.1598, 0.1766, 0.6282], ["O", 0.4672, 0.7214, 0.5186], ["Mg", 0.2476, 0.184, 0.7981], ["Mg", 0.8547, 0.3342, 0.5818], ["O", 0.7425, 0.4016, 0.7489], ["O", 0.1057, 0.3888, 0.7493], ["O", 0.4252, 0.9251, 0.8196], ["Mg", 0.098, 0.3159, 0.5982], ["O", 0.3936, 0.7928, 0.9547], ["Mg", 0.9587, 0.7257, 0.6021], ["O", 0.1116, 0.6055, 0.6746], ["O", 0.8863, 0.0702, 0.8074], ["O", 0.8625, 0.6981, 0.6534], ["Mg", 0.5105, 0.9858, 0.6808], ["Mg", 0.8847, 0.0532, 0.9201], ["O", 0.5099, 0.3062, 0.8523], ["Mg", 0.5191, 0.026, 0.7759], ["Mg", 0.896, 0.9544, 0.8491], ["Mg", 0.7138, 0.8707, 0.7895], ["O", 0.7347, 0.6958, 0.4933], ["O", 0.7064, 0.8331, 0.7344], ["O", 0.5473, 0.8973, 0.9012], ["Mg", 0.0373, 0.4956, 0.6404], ["O", 0.3159, 0.5551, 0.6791], ["O", 0.0829, 0.8443, 0.6163], ["P", 0.6081, 0.3722, 0.8723], ["O", 0.0192, 0.6632, 0.7551], ["O", 0.6726, 0.2299, 0.7916], ["O", 0.3637, 0.9271, 0.4717], ["Mg", 0.5631, 0.3785, 0.5765], ["O", 0.011, 0.1962, 0.6937], ["O", 0.6336, 0.0285, 0.7237], ["Mg", 0.6005, 0.7102, 0.7471], ["O", 0.7825, 0.894, 0.5906], ["O", 0.5125, 0.2664, 0.5365], ["O", 0.9075, 0.4754, 0.8053], ["O", 0.6417, 0.7305, 0.9619], ["Mg", 0.7287, 0.7813, 0.6313], ["O", 0.9843, 0.0515, 0.532], ["O", 0.0583, 0.1923, 0.8074], ["Mg", 0.506, 0.6014, 0.6], ["Mg", 0.796, 0.5568, 0.671], ["Mg", 0.7429, 0.4354, 0.4982], ["Mg", 0.148, 0.1132, 0.6823], ["Mg", 0.6756, 0.2085, 0.6403], ["Mg", 0.3373, 0.4316, 0.6392], ["Mg", 0.4086, 0.7641, 0.7927], ["O", 0.144, 0.1312, 0.4792], ["Mg", 0.3981, 0.5312, 0.733], ["O", 0.3128, 0.3779, 0.7336], ["Mg", 0.9778, 0.6928, 0.6973], ["O", 0.2525, 0.0394, 0.8231], ["O", 0.1431, 0.1812, 0.9655], ["O", 0.0725, 0.8642, 0.8258], ["O", 0.5382, 0.439, 0.7492], ["O", 0.6139, 0.0895, 0.9638], ["Mg", 0.2692, 0.8689, 0.6244], ["O", 0.6728, 0.5829, 0.774], ["O", 0.1476, 0.7525, 0.8979], ["Mg", 0.3785, 0.8205, 0.7087]]}, "structure_after_r2scan": {"lattice_angstrom": [[12.219, 0.0, 0.0], [0.0, 12.219, 0.0], [0.0, 0.0, 34.024]], "sites_fractional": [["In", 0.0202, 0.9733, 0.4701], ["In", 0.2416, 0.2201, 0.4485], ["In", 0.9793, 0.5153, 0.4451], ["In", 0.2846, 0.7819, 0.4552], ["In", 0.4815, 0.0041, 0.4446], ["In", 0.7957, 0.255, 0.4439], ["In", 0.5026, 0.4535, 0.4435], ["In", 0.7651, 0.7856, 0.4474], ["As", 0.1286, 0.3813, 0.4115], ["As", 0.3656, 0.1236, 0.3969], ["As", 0.1266, 0.8668, 0.409], ["As", 0.3814, 0.6185, 0.412], ["As", 0.6397, 0.3521, 0.3986], ["As", 0.9039, 0.1044, 0.4087], ["As", 0.6216, 0.8867, 0.4047], ["As", 0.8666, 0.6439, 0.4001], ["In", 0.0045, 0.2515, 0.362], ["In", 0.2391, 0.9891, 0.3584], ["In", 0.006, 0.7546, 0.3583], ["In", 0.2522, 0.503, 0.3619], ["In", 0.4987, 0.248, 0.3562], ["In", 0.7579, 0.0087, 0.3605], ["In", 0.4995, 0.7461, 0.3611], ["In", 0.7488, 0.5006, 0.3589], ["As", 0.125, 0.125, 0.3142], ["As", 0.375, 0.375, 0.3142], ["As", 0.125, 0.625, 0.3142], ["As", 0.375, 0.875, 0.3142], ["As", 0.625, 0.125, 0.3142], ["As", 0.875, 0.375, 0.3142], ["As", 0.625, 0.625, 0.3142], ["As", 0.875, 0.875, 0.3142], ["In", 0.0, 0.0, 0.2693], ["In", 0.25, 0.25, 0.2693], ["In", 0.0, 0.5, 0.2693], ["In", 0.25, 0.75, 0.2693], ["In", 0.5, 0.0, 0.2693], ["In", 0.75, 0.25, 0.2693], ["In", 0.5, 0.5, 0.2693], ["In", 0.75, 0.75, 0.2693], ["As", 0.125, 0.375, 0.2245], ["As", 0.375, 0.125, 0.2245], ["As", 0.125, 0.875, 0.2245], ["As", 0.375, 0.625, 0.2245], ["As", 0.625, 0.375, 0.2245], ["As", 0.875, 0.125, 0.2245], ["As", 0.625, 0.875, 0.2245], ["As", 0.875, 0.625, 0.2245], ["In", 0.0, 0.25, 0.1796], ["In", 0.25, 0.0, 0.1796], ["In", 0.0, 0.75, 0.1796], ["In", 0.25, 0.5, 0.1796], ["In", 0.5, 0.25, 0.1796], ["In", 0.75, 0.0, 0.1796], ["In", 0.5, 0.75, 0.1796], ["In", 0.75, 0.5, 0.1796], ["As", 0.125, 0.125, 0.1347], ["As", 0.375, 0.375, 0.1347], ["As", 0.125, 0.625, 0.1347], ["As", 0.375, 0.875, 0.1347], ["As", 0.625, 0.125, 0.1347], ["As", 0.875, 0.375, 0.1347], ["As", 0.625, 0.625, 0.1347], ["As", 0.875, 0.875, 0.1347], ["In", 0.9992, 0.9994, 0.0875], ["In", 0.2421, 0.2596, 0.0893], ["In", 0.001, 0.4969, 0.0916], ["In", 0.2537, 0.7526, 0.0866], ["In", 0.4914, 0.0072, 0.0903], ["In", 0.7443, 0.256, 0.0876], ["In", 0.5125, 0.4894, 0.0881], ["In", 0.7463, 0.7525, 0.0905], ["As", 0.1062, 0.3675, 0.0421], ["As", 0.3761, 0.141, 0.0452], ["As", 0.1228, 0.8793, 0.0382], ["As", 0.3896, 0.6229, 0.0461], ["As", 0.6125, 0.3578, 0.0371], ["As", 0.8743, 0.1294, 0.0428], ["As", 0.6145, 0.8772, 0.0474], ["As", 0.8751, 0.6218, 0.0486], ["In", 0.9802, 0.2448, 0.9878], ["In", 0.2297, 0.0406, 0.9995], ["In", 0.0275, 0.7053, 0.0029], ["In", 0.2427, 0.5043, 0.0089], ["In", 0.471, 0.1433, 0.9747], ["In", 0.7296, 0.0113, 0.0046], ["In", 0.5133, 0.7455, 0.9978], ["In", 0.7815, 0.4648, 0.0074], ["O", 0.6332, 0.5215, 0.5637], ["O", 0.4633, 0.4264, 0.6139], ["O", 0.7022, 0.2672, 0.5837], ["O", 0.5322, 0.1861, 0.6348], ["Mg", 0.1756, 0.6585, 0.7578], ["O", 0.7812, 0.2108, 0.6822], ["Mg", 0.5267, 0.2558, 0.7898], ["Mg", 0.09, 0.1436, 0.9094], ["Mg", 0.3502, 0.0634, 0.7255], ["P", 0.0701, 0.8917, 0.6529], ["O", 0.2365, 0.7791, 0.7873], ["O", 0.3529, 0.0222, 0.9577], ["O", 0.2852, 0.8874, 0.8746], ["Mg", 0.8794, 0.0734, 0.6708], ["O", 0.9949, 0.9869, 0.6429], ["Mg", 0.3853, 0.2077, 0.8819], ["Mg", 0.7234, 0.0879, 0.8308], ["Mg", 0.6638, 0.9745, 0.9184], ["P", 0.3885, 0.5572, 0.8604], ["O", 0.9231, 0.6686, 0.9581], ["O", 0.7536, 0.0548, 0.6239], ["O", 0.6608, 0.8653, 0.6666], ["O", 0.9689, 0.7918, 0.5505], ["O", 0.1402, 0.8836, 0.5059], ["P", 0.7085, 0.9086, 0.7057], ["O", 0.7972, 0.9357, 0.9557], ["P", 0.34, 0.9673, 0.8452], ["Mg", 0.6621, 0.1743, 0.5354], ["O", 0.6661, 0.4133, 0.8379], ["O", 0.423, 0.1357, 0.7726], ["O", 0.8585, 0.4101, 0.4602], ["O", 0.4113, 0.8337, 0.6534], ["Mg", 0.9677, 0.7207, 0.8034], ["O", 0.5433, 0.1342, 0.482], ["Mg", 0.8396, 0.3078, 0.9128], ["O", 0.8908, 0.224, 0.8364], ["P", 0.2254, 0.6165, 0.674], ["O", 0.5685, 0.4132, 0.9036], ["Mg", 0.7837, 0.3316, 0.8086], ["Mg", 0.866, 0.6968, 0.5221], ["O", 0.9025, 0.2094, 0.7639], ["Mg", 0.9968, 0.6596, 0.9081], ["O", 0.0035, 0.3177, 0.5456], ["Mg", 0.1965, 0.3662, 0.8557], ["Mg", 0.8071, 0.7143, 0.8622], ["O", 0.2911, 0.4328, 0.9579], ["O", 0.8015, 0.6466, 0.576], ["O", 0.1851, 0.4191, 0.6169], ["Mg", 0.4225, 0.4266, 0.9256], ["Mg", 0.0528, 0.178, 0.5239], ["O", 0.5723, 0.7466, 0.7993], ["P", 0.657, 0.4637, 0.7441], ["O", 0.1861, 0.9385, 0.6627], ["Mg", 0.2663, 0.6802, 0.9378], ["O", 0.3574, 0.1371, 0.5998], ["O", 0.4216, 0.9191, 0.7321], ["O", 0.8226, 0.4614, 0.5491], ["O", 0.836, 0.7979, 0.8155], ["O", 0.1689, 0.6366, 0.981], ["O", 0.6637, 0.5232, 0.7041], ["Mg", 0.9751, 0.4764, 0.7498], ["Mg", 0.5992, 0.6263, 0.5149], ["O", 0.3439, 0.2585, 0.6606], ["Mg", 0.0886, 0.7312, 0.5159], ["O", 0.1934, 0.2041, 0.5577], ["Mg", 0.2548, 0.0057, 0.5067], ["Mg", 0.5701, 0.8494, 0.8454], ["P", 0.9374, 0.1523, 0.8036], ["O", 0.7746, 0.0105, 0.8785], ["O", 0.1993, 0.1095, 0.7342], ["O", 0.0232, 0.0065, 0.8938], ["O", 0.5874, 0.6966, 0.611], ["P", 0.4536, 0.2129, 0.4989], ["O", 0.6351, 0.9654, 0.8108], ["Mg", 0.9145, 0.3013, 0.6766], ["O", 0.7239, 0.0304, 0.5505], ["O", 0.9956, 0.5999, 0.5009], ["Mg", 0.5554, 0.713, 0.9142], ["O", 0.5844, 0.955, 0.5983], ["P", 0.953, 0.481, 0.8463], ["Mg", 0.6187, 0.5854, 0.8284], ["O", 0.4296, 0.5961, 0.9019], ["O", 0.3265, 0.6539, 0.842], ["O", 0.4182, 0.3084, 0.4712], ["O", 0.412, 0.2572, 0.9352], ["O", 0.8631, 0.3672, 0.9691], ["P", 0.223, 0.3901, 0.764], ["Mg", 0.0638, 0.8599, 0.8908], ["O", 0.2465, 0.6659, 0.6332], ["P", 0.7524, 0.5313, 0.5791], ["Mg", 0.0616, 0.2035, 0.7425], ["O", 0.3519, 0.5923, 0.5675], ["Mg", 0.2033, 0.5582, 0.5911], ["O", 0.3536, 0.7969, 0.572], ["O", 0.236, 0.5139, 0.7719], ["O", 0.8769, 0.8744, 0.4814], ["O", 0.8883, 0.4298, 0.8794], ["O", 0.6012, 0.4894, 0.4883], ["Mg", 0.2057, 0.7525, 0.8469], ["Mg", 0.8555, 0.9317, 0.5364], ["O", 0.9055, 0.7978, 0.8955], ["Mg", 0.4, 0.9059, 0.9231], ["O", 0.7601, 0.4796, 0.6192], ["O", 0.6995, 0.2611, 0.8851], ["O", 0.2165, 0.2401, 0.8901], ["O", 0.042, 0.5703, 0.5867], ["O", 0.2204, 0.0056, 0.5723], ["Mg", 0.9895, 0.4794, 0.5418], ["Mg", 0.0731, 0.9214, 0.5608], ["O", 0.0313, 0.8197, 0.6859], ["O", 0.4742, 0.5268, 0.8306], ["O", 0.075, 0.461, 0.8495], ["O", 0.8218, 0.9564, 0.7044], ["O", 0.2358, 0.3174, 0.8019], ["Mg", 0.4982, 0.8215, 0.6056], ["O", 0.657, 0.6895, 0.8702], ["O", 0.2531, 0.6968, 0.5155], ["O", 0.3208, 0.4551, 0.8717], ["Mg", 0.1505, 0.914, 0.7929], ["P", 0.7058, 0.9785, 0.5923], ["O", 0.9396, 0.1891, 0.9306], ["O", 0.9576, 0.3351, 0.6228], ["O", 0.4397, 0.6611, 0.7402], ["Mg", 0.8045, 0.7741, 0.9485], ["O", 0.7471, 0.26, 0.5011], ["O", 0.2361, 0.7054, 0.7057], ["O", 0.3958, 0.064, 0.6695], ["P", 0.4112, 0.1668, 0.6433], ["Mg", 0.253, 0.28, 0.9465], ["O", 0.9249, 0.4609, 0.6935], ["O", 0.3477, 0.146, 0.503], ["P", 0.3565, 0.6989, 0.543], ["O", 0.3984, 0.0564, 0.8679], ["Mg", 0.7514, 0.2095, 0.7389], ["P", 0.2318, 0.1223, 0.5887], ["O", 0.9384, 0.6099, 0.8509], ["O", 0.1631, 0.1508, 0.6245], ["O", 0.46, 0.7015, 0.5184], ["Mg", 0.2598, 0.1574, 0.7876], ["Mg", 0.8578, 0.3132, 0.5772], ["O", 0.7479, 0.3784, 0.7496], ["O", 0.1047, 0.3671, 0.7485], ["O", 0.4212, 0.8998, 0.8203], ["Mg", 0.097, 0.2982, 0.5963], ["O", 0.3995, 0.7654, 0.9518], ["Mg", 0.9597, 0.7051, 0.6019], ["O", 0.1059, 0.5777, 0.6763], ["O", 0.8842, 0.0385, 0.8062], ["O", 0.8654, 0.6746, 0.6531], ["Mg", 0.5053, 0.943, 0.6796], ["Mg", 0.8842, 0.0369, 0.9198], ["O", 0.5131, 0.2764, 0.8508], ["Mg", 0.5151, 0.9937, 0.7739], ["Mg", 0.8954, 0.9238, 0.8489], ["Mg", 0.7108, 0.8432, 0.7886], ["O", 0.7268, 0.7001, 0.4973], ["O", 0.7039, 0.8065, 0.7334], ["O", 0.5453, 0.8777, 0.9008], ["Mg", 0.0318, 0.473, 0.6399], ["O", 0.3099, 0.5256, 0.6818], ["O", 0.0909, 0.8252, 0.6137], ["P", 0.6117, 0.342, 0.8705], ["O", 0.0129, 0.6399, 0.7549], ["O", 0.6795, 0.2032, 0.7908], ["O", 0.3628, 0.9198, 0.4755], ["Mg", 0.561, 0.3487, 0.581], ["O", 0.005, 0.1737, 0.6906], ["O", 0.6244, 0.9969, 0.7195], ["Mg", 0.5967, 0.6836, 0.7469], ["O", 0.777, 0.8734, 0.5897], ["O", 0.506, 0.2531, 0.5372], ["O", 0.9089, 0.4494, 0.805], ["O", 0.6483, 0.7171, 0.9615], ["Mg", 0.7292, 0.7522, 0.6279], ["O", 0.9816, 0.0343, 0.533], ["O", 0.0629, 0.1439, 0.7999], ["Mg", 0.502, 0.5709, 0.6017], ["Mg", 0.7959, 0.5341, 0.6711], ["Mg", 0.74, 0.4188, 0.4985], ["Mg", 0.1378, 0.0951, 0.6778], ["Mg", 0.6897, 0.1997, 0.6357], ["Mg", 0.3292, 0.4035, 0.6418], ["Mg", 0.4035, 0.7424, 0.7927], ["O", 0.1382, 0.1128, 0.4794], ["Mg", 0.4002, 0.5028, 0.7352], ["O", 0.3156, 0.3588, 0.7369], ["Mg", 0.978, 0.6755, 0.697], ["O", 0.2512, 0.017, 0.8179], ["O", 0.145, 0.1702, 0.9682], ["O", 0.0604, 0.8352, 0.8309], ["O", 0.5427, 0.4098, 0.7498], ["O", 0.6172, 0.0725, 0.9628], ["Mg", 0.2716, 0.8305, 0.6255], ["O", 0.6728, 0.5584, 0.7739], ["O", 0.1447, 0.7222, 0.9007], ["Mg", 0.3778, 0.7819, 0.7079]]}, "definitions": "The barrier for holes is the channel's valence edge less the insulator's, and that for electrons is the insulator's conduction edge less the channel's. By our own rule, the glass's valence edge passes over one filled level for every 20 anions, which in oxides usually puts it 0.2 to 0.7 eV under the highest, and with nitrogen can put it further. Its conduction edge passes over up to as many empty levels that are spread over fewer than ten atoms.", "run_times": ["r²SCAN and HSE06 on the channel's crystal in our DFT code (8 atoms): 52 s on 16 vCPUs (AMD EPYC).", "melt, quench and vibrations of the glass with PET-MAD, 6 runs (115 atoms): 2,788 to 2,899 s each on 4 vCPUs (AMD EPYC).", "r²SCAN relaxation of the glass in our DFT code, 6 runs (115 atoms): 151 to 711 s each on 16 vCPUs (AMD EPYC, Intel Xeon).", "levels of the glass in our DFT code, once with HSE06 and twice with dielectric-dependent PBE0, 6 runs (115 atoms): 219 to 520 s each on 16 vCPUs (AMD EPYC, Intel Xeon).", "melt and quench of the insulator on the channel with PET-MAD, 10 runs (284 atoms): 658 to 1,553 s each on 16 vCPUs (AMD EPYC, Intel Xeon).", "r²SCAN relaxation of the stack in our DFT code, 10 runs (284 atoms): 300 to 1,364 s each on 16 vCPUs (AMD EPYC, Intel Xeon)."]}